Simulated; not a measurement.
{"molecule": "Pt(CO)2(PMe3)", "what": "How dicarbonyl(trimethylphosphine)platinum ionises, takes up an electron and breaks into ions, in the gas", "formula": "C5H9O2PPt", "ligands": {"CO": "carbonyl", "PMe3": "trimethylphosphine"}, "about": "Each species is calculated as one molecule in vacuum, in its lowest form found. Molecules are chosen to fill series, and some have never been made.", "series": ["The ions of M(CO)2(PMe3), in the gas", "The ions of Pt(CO)2L (L neutral), in the gas", "The ions of Pt(CO)ₙ(PMe3), in the gas", "Ions by the loss of CO from M(CO)2(PMe3), in the gas", "Ions by the loss of CO from Pt(CO)2L (L neutral), in the gas", "Ions by the loss of PMe3 from M(CO)2(PMe3), in the gas", "Ions by the loss of L from Pt(CO)2L (L neutral), in the gas", "Ions by the loss of PMe3 from Pt(CO)ₙ(PMe3), in the gas"], "method": {"program": "PySCF 2.15.1, with density fitting. Our own code converges most of its orbitals, by direct minimisation, moves the atoms, and does some of its sums in a faster order.", "structures": "Relaxed in ωB97X-D3(BJ) and def2-TZVP (def2-SVP on C and H past 12 atoms), with core potentials beyond Kr, and with diffuse s and p functions for an anion. Differences of its forces gave the harmonic vibrations. Hirshfeld's charges and spins rest on spherical, spin-restricted Hartree–Fock atoms in their ground configurations, with fractional fillings.", "search": "A neutral's shapes, conformers and spins were searched with the learned potential OrbMol-v2, and then with DFT. Each ion was relaxed in its likely spins, first in def2-SVP, from the neutral's structure, from forms that the potential proposed and, with up to 8 atoms, from stretched and bent ones. It's the lowest form that any start reached, even if its bonds changed. Other isomers weren't searched for, and may lie lower.", "energies": "Differences of single points on those structures, with all electrons and scalar relativity (X2C), in x2c-TZVPPall with diffuse s, p and d functions (on H, x2c-TZVPall with a diffuse s). Each electronic state is the lowest found in ωB97X-D3(BJ), and the other methods start from it. Open shells are unrestricted, and so is a singlet where that was found to lower it. The main method is ωB97M-V, whose VV10 term is added after convergence, and B2GP-PLYP is a double hybrid. Each species has the spin that is lowest in ωB97M-V, unless all three other functionals put another lower. PBE0, and r²SCAN more so, tend to spread a hole or an extra electron too widely, which makes such ions too stable. An anion counts only if it holds its electron, in ωB97M-V and at its own structure, since the energy of one that doesn't depends on the basis.", "shared_terms": "Every method's value includes the same spin–orbit shift, from two-component X2C with Boettger's screening, in a split-valence basis, with 30% exact and 70% non-collinear Slater exchange, whose spin part is scaled where a transition metal's spin would otherwise change. In tests that scaling itself lowered a state by up to 0.14 eV (2% of an ionisation energy), and which states had it isn't recorded. The shift can also miss much of a degenerate level's lowering, which matters most in small radicals of heavy metals. Adiabatic values and thresholds are for 0 K, with the same unscaled zero-point energies. Vertical ones have none. An affinity is positive where the anion lies below the neutral.", "neutrals_whose_search_was_refined_in_PBE0-D3(BJ)_in_dft": ["Pt(CO)2(PMe3)", "CO", "Pt(CO)2", "PMe3"]}, "checks_against_measurements": ["On 24 measured vertical ionisation energies of transition metals' compounds (d⁰ and d¹⁰ halides and oxides, metallocenes and two carbonyls), ωB97M-V is off by a mean of 0.22 eV (2.3%), which passes the limit of 5% that was set beforehand, as do its trends. It had no case like this one, so this counts as unchecked.", "On 23 measured adiabatic ionisation energies of transition metals' compounds (small oxides, carbonyls, Cp compounds and three monofluorides), ωB97M-V is off by a mean of 0.22 eV (2.9%), which passes the limit of 5% that was set beforehand, as do its trends. It had no case like this one, so this counts as unchecked.", "On 36 measured adiabatic electron affinities of transition metals' compounds (mostly oxides and carbonyls, with only two halides), ωB97M-V is off by a mean of 0.20 eV (9.8%), which passes the limit of 12% that was set beforehand, as do its trends. It had no case like this one, so this counts as unchecked.", "On 14 measured vertical detachment energies (two thirds of them of metal halides' closed-shell anions), ωB97M-V is off by a mean of 0.13 eV (2.7%), but that is too few to judge. It gave no value for 1 more. Its mean signed error is -2.0%, and its largest is 0.22 eV. Its differences between related molecules are 17% off, and 5 of the 5 that are clearly not zero have the right sign. The other methods' mean errors are PBE0-D3(BJ) 11.1% on 14, r²SCAN-D4 15.0% on 14, B2GP-PLYP-D3(BJ) 5.4% on 14, CCSD(T) 1.2% on 14.", "On 16 measured thresholds of dissociative ionisation (of halomethanes, three hydrides and three carbonyls), ωB97M-V is off by a mean of 0.25 eV (2.1%), which passes the limit of 3% that was set beforehand, as do its trends. It had no case like this one, so this counts as unchecked.", "Vertical affinities and the other thresholds have no check of their own."], "check_of_the_search": "120 of these molecules, of up to 25 atoms, were drawn at random and calculated again from other starts, with twice the search. Of 63 main-group ones, 59 kept their ionisation energies and adiabatic affinity within 0.05 eV (about 0.5% of an ionisation energy), and in 1 a value changed by over 0.2 eV or only one search found the ion. Of 57 with a transition metal, 54 kept their ionisation energies and adiabatic affinity within 0.05 eV (about 0.5% of an ionisation energy), and in none a value changed by over 0.2 eV or only one search found the ion.", "check_in_a_second_code": "Psi4 1.11 repeated ωB97M-V's single points for 56 small molecules drawn at random, from its own first guess and with no search for the electronic state. Of 99 adiabatic ionisation energies and affinities, 88 agree within 0.02 eV (about 0.2% of an ionisation energy, or 1% of an affinity), and 9 differ by over 0.1 eV. In 8 of those Psi4's total energies are the higher, as they would be if it stopped in a higher state. The median difference is 0.3 meV. ", "doubts": ["Some of these results are doubtful; see the notes after them."], "ionisation": {"vertical_ionisation_energy": {"eV": {"ωB97M-V": 7.74, "PBE0-D3(BJ)": 7.71, "r²SCAN-D4": 7.69, "B2GP-PLYP-D3(BJ)": 7.85}, "agreement": "They agree on its sign, and span 0.16 eV (2% of ωB97M-V's).", "of_which_eV": {"spin–orbit": -0.02}}, "adiabatic_ionisation_energy": {"eV": {"ωB97M-V": 6.92, "PBE0-D3(BJ)": 6.92, "r²SCAN-D4": 6.96, "B2GP-PLYP-D3(BJ)": 7.06}, "agreement": "They agree on its sign, and span 0.14 eV (2% of ωB97M-V's).", "of_which_eV": {"zero-point": 0.02, "spin–orbit": 0.01}}, "the_ion's_relaxation_from_the_neutral's_structure_in_ωB97M-V_eV": -0.87, "the_orbital_that_is_emptied_in_ωB97M-V": {"percent_on": {"Pt 5d": 31, "P 3p": 22, "C 2p": 17, "O 2p": 11, "P 3s": 6, "C 2s": 5, "beyond the free atoms' filled and partly filled shells": 4}, "rms_radius_Å": 2.1, "without_that_electron_it_is_a": "doublet"}}, "attachment": {"vertical_electron_affinity": {"eV": {"ωB97M-V": 0.29, "PBE0-D3(BJ)": 0.44, "r²SCAN-D4": 0.55, "B2GP-PLYP-D3(BJ)": 0.39}, "agreement": "They agree on its sign, and span 0.26 eV (90% of ωB97M-V's).", "of_which_eV": {"spin–orbit": 0.01}}, "adiabatic_electron_affinity": {"eV": {"ωB97M-V": 0.44, "PBE0-D3(BJ)": 0.64, "r²SCAN-D4": 0.79, "B2GP-PLYP-D3(BJ)": 0.59}, "agreement": "They agree on its sign, and span 0.35 eV (80% of ωB97M-V's).", "of_which_eV": {"zero-point": 0.03, "spin–orbit": 0.01}}, "anion's_vertical_detachment_energy": {"eV": {"ωB97M-V": 0.6, "PBE0-D3(BJ)": 0.75, "r²SCAN-D4": 0.85, "B2GP-PLYP-D3(BJ)": 0.69}, "agreement": "They agree on its sign, and span 0.25 eV (42% of ωB97M-V's).", "of_which_eV": {"spin–orbit": 0.01}}, "the_ion's_relaxation_from_the_neutral's_structure_in_ωB97M-V_eV": -0.12, "the_extra_electron's_orbital_in_the_relaxed_anion_in_ωB97M-V": {"percent_on": {"C 2p": 53, "O 2p": 18, "P 3p": 7, "beyond the free atoms' filled and partly filled shells": 19}, "rms_radius_Å": 2.6, "without_that_electron_it_is_a": "singlet"}}, "breaking": {"a_threshold_is": "The least energy that an electron has to bring, for two parts at rest in their lowest forms. An ion can appear later than that, since no barrier or rate of breaking is calculated, and attachment happens only at the molecule's resonances, which aren't calculated either. A negative threshold means that the step gives out energy. To break a bond into neutrals or an ion pair, an electron usually has to excite the molecule first, which can take several eV more than the energy given. Only the breaks that are listed were calculated, and another, such as one within a ligand or the loss of H2 or HX, may need less.", "breaks": [{"parts": [{"species": "Pt(CO)(PMe3)", "name": "carbonyl(trimethylphosphine)platinum", "spins": {"Pt(CO)(PMe3)": "singlet", "Pt(CO)(PMe3)⁺": "doublet"}, "in_ωB97M-V_eV": {"adiabatic ionisation energy": 7.17}, "notes": ["The lowest form found of Pt(CO)(PMe3)⁻ doesn't hold its electron in ωB97M-V."]}, {"species": "CO", "name": "carbon monoxide", "spins": {"CO": "singlet", "CO⁺": "doublet"}, "in_ωB97M-V_eV": {"adiabatic ionisation energy": 14.21}, "notes": ["No form of CO⁻ was found that holds its electron and lies less than 1 eV above CO, in ωB97X-D3(BJ) and without zero-point energy."]}], "thresholds": [{"bond dissociation energy at 0 K": "Pt(CO)2(PMe3) → Pt(CO)(PMe3) + CO", "eV": {"ωB97M-V": 0.93, "PBE0-D3(BJ)": 1.14, "r²SCAN-D4": 1.27, "B2GP-PLYP-D3(BJ)": 1.0}, "agreement": "They agree on its sign, and span 0.34 eV (37% of ωB97M-V's).", "of_which_eV": {"zero-point": -0.07, "spin–orbit": 0.08}}, {"dissociative ionisation": "e⁻ + Pt(CO)2(PMe3) → Pt(CO)(PMe3)⁺ + CO + 2 e⁻", "eV": {"ωB97M-V": 8.1, "PBE0-D3(BJ)": 8.5, "r²SCAN-D4": 8.85, "B2GP-PLYP-D3(BJ)": 8.63}, "agreement": "They agree on its sign, and span 0.75 eV (9% of ωB97M-V's).", "of_which_eV": {"zero-point": -0.06, "spin–orbit": -0.18}, "dissociation_energy_of_Pt(CO)2(PMe3)⁺_into_these_in_ωB97M-V_eV": 1.17}, {"dissociative ionisation": "e⁻ + Pt(CO)2(PMe3) → Pt(CO)(PMe3) + CO⁺ + 2 e⁻", "eV": {"ωB97M-V": 15.14, "PBE0-D3(BJ)": 15.12, "r²SCAN-D4": 15.1, "B2GP-PLYP-D3(BJ)": 15.02}, "agreement": "They agree on its sign, and span 0.12 eV (1% of ωB97M-V's).", "of_which_eV": {"zero-point": -0.06, "spin–orbit": 0.08}, "dissociation_energy_of_Pt(CO)2(PMe3)⁺_into_these_in_ωB97M-V_eV": 8.22}]}, {"parts": [{"species": "Pt(CO)2", "name": "dicarbonylplatinum", "spins": {"Pt(CO)2": "singlet", "Pt(CO)2⁺": "doublet", "Pt(CO)2⁻": "doublet"}, "in_ωB97M-V_eV": {"adiabatic ionisation energy": 8.71, "adiabatic electron affinity": 0.83}}, {"species": "PMe3", "name": "trimethylphosphine", "spins": {"PMe3": "singlet", "PMe3⁺": "doublet"}, "in_ωB97M-V_eV": {"adiabatic ionisation energy": 7.79}, "notes": ["No form of PMe3⁻ was found that holds its electron and lies less than 1 eV above PMe3, in ωB97X-D3(BJ) and without zero-point energy."]}], "thresholds": [{"bond dissociation energy at 0 K": "Pt(CO)2(PMe3) → Pt(CO)2 + PMe3", "eV": {"ωB97M-V": 1.4, "PBE0-D3(BJ)": 1.54, "r²SCAN-D4": 1.59, "B2GP-PLYP-D3(BJ)": 1.56}, "agreement": "They agree on its sign, and span 0.19 eV (14% of ωB97M-V's).", "of_which_eV": {"zero-point": -0.05, "spin–orbit": 0.09}}, {"dissociative ionisation": "e⁻ + Pt(CO)2(PMe3) → Pt(CO)2⁺ + PMe3 + 2 e⁻", "eV": {"ωB97M-V": 10.1, "PBE0-D3(BJ)": 10.55, "r²SCAN-D4": 10.89, "B2GP-PLYP-D3(BJ)": 10.73}, "agreement": "They agree on its sign, and span 0.79 eV (8% of ωB97M-V's).", "of_which_eV": {"zero-point": -0.03, "spin–orbit": 0.02}, "dissociation_energy_of_Pt(CO)2(PMe3)⁺_into_these_in_ωB97M-V_eV": 3.18}, {"dissociative ionisation": "e⁻ + Pt(CO)2(PMe3) → Pt(CO)2 + PMe3⁺ + 2 e⁻", "eV": {"ωB97M-V": 9.19, "PBE0-D3(BJ)": 9.11, "r²SCAN-D4": 9.1, "B2GP-PLYP-D3(BJ)": 9.24}, "agreement": "They agree on its sign, and span 0.14 eV (2% of ωB97M-V's).", "of_which_eV": {"zero-point": -0.07, "spin–orbit": 0.09}, "dissociation_energy_of_Pt(CO)2(PMe3)⁺_into_these_in_ωB97M-V_eV": 2.27}, {"dissociative attachment": "e⁻ + Pt(CO)2(PMe3) → Pt(CO)2⁻ + PMe3", "eV": {"ωB97M-V": 0.57, "PBE0-D3(BJ)": 0.48, "r²SCAN-D4": 0.4, "B2GP-PLYP-D3(BJ)": 0.68}, "agreement": "They agree on its sign, and span 0.28 eV (49% of ωB97M-V's).", "of_which_eV": {"zero-point": -0.07, "spin–orbit": 0.02}, "dissociation_energy_of_Pt(CO)2(PMe3)⁻_into_these_in_ωB97M-V_eV": 1.01}, {"ion pair": "e⁻ + Pt(CO)2(PMe3) → Pt(CO)2⁻ + PMe3⁺ + e⁻", "eV": {"ωB97M-V": 8.36, "PBE0-D3(BJ)": 8.05, "r²SCAN-D4": 7.91, "B2GP-PLYP-D3(BJ)": 8.36}, "agreement": "They agree on its sign, and span 0.45 eV (5% of ωB97M-V's).", "of_which_eV": {"zero-point": -0.08, "spin–orbit": 0.02}}]}], "notes": ["In ωB97M-V the lowest dissociative ionisation here is e⁻ + Pt(CO)2(PMe3) → Pt(CO)(PMe3)⁺ + CO + 2 e⁻, at 8.10 eV. It's the lowest in the other methods too."]}, "structures": [{"species": "Pt(CO)2(PMe3)", "spin": "singlet", "in_ωB97X-D3(BJ)": {"parts": [{"part": "Pt", "count": 1, "Hirshfeld_charge_e": 0.0}, {"part": "CO", "count": 2, "distances_Å": {"Pt–C": 1.921}, "Hirshfeld_charge_e": -0.1}, {"part": "PMe3", "count": 1, "distances_Å": {"Pt–P": 2.308}, "Hirshfeld_charge_e": 0.2}], "angles_degrees": {"C–Pt–C": [128], "C–Pt–P": [115, 117]}, "zero_point_energy_eV": 3.567, "atoms_Å": "Pt 0.000 0.000 0.000; C -1.170 0.138 -1.517; O -1.863 0.208 -2.427; C 0.295 1.290 1.393; O 0.477 2.055 2.226; C 2.074 -2.346 1.674; P 1.187 -1.975 0.127; C 0.218 -3.495 -0.130; C 2.505 -2.123 -1.121; H 2.791 -1.538 1.879; H 1.351 -2.375 2.503; H 2.608 -3.308 1.620; H -0.259 -3.453 -1.119; H 0.850 -4.394 -0.062; H -0.576 -3.550 0.629; H 3.042 -3.079 -1.025; H 2.062 -2.049 -2.125; H 3.216 -1.293 -0.999"}}, {"species": "Pt(CO)2(PMe3)⁺", "spin": "doublet", "⟨S²⟩_in_ωB97M-V": 0.75, "starts_relaxed": {"by the learned potential": 22, "by DFT": 3}, "in_ωB97X-D3(BJ)": {"parts": [{"part": "Pt", "count": 1, "Hirshfeld_charge_e": 0.2, "Hirshfeld_spin": 0.51}, {"part": "CO", "count": 2, "distances_Å": {"Pt–C": 1.957}, "Hirshfeld_charge_e": 0.12, "Hirshfeld_spin": 0.14}, {"part": "PMe3", "count": 1, "distances_Å": {"Pt–P": 2.301}, "Hirshfeld_charge_e": 0.55, "Hirshfeld_spin": 0.21}], "angles_degrees": {"C–Pt–C": [165], "C–Pt–P": [96, 99]}, "zero_point_energy_eV": 3.589, "atoms_Å": "Pt 0.000 0.000 0.000; C -0.869 -0.398 -1.708; O -1.312 -0.731 -2.691; C 0.596 0.828 1.670; O 1.002 1.214 2.651; C 2.048 -2.183 1.711; P 1.199 -1.959 0.136; C 0.144 -3.405 -0.079; C 2.466 -2.039 -1.144; H 2.768 -1.368 1.872; H 1.318 -2.187 2.534; H 2.590 -3.142 1.709; H -0.335 -3.380 -1.068; H 0.747 -4.322 0.005; H -0.638 -3.415 0.694; H 3.025 -2.983 -1.058; H 1.999 -1.986 -2.139; H 3.161 -1.194 -1.034"}}, {"species": "Pt(CO)2(PMe3)⁻", "spin": "doublet", "⟨S²⟩_in_ωB97M-V": 0.76, "starts_relaxed": {"by the learned potential": 22, "by DFT": 2}, "in_ωB97X-D3(BJ)": {"parts": [{"part": "Pt", "count": 1, "Hirshfeld_charge_e": -0.13, "Hirshfeld_spin": 0.21}, {"part": "CO", "count": 2, "distances_Å": {"Pt–C": 1.896}, "Hirshfeld_charge_e": -0.39, "Hirshfeld_spin": 0.32}, {"part": "PMe3", "count": 1, "distances_Å": {"Pt–P": 2.251}, "Hirshfeld_charge_e": -0.09, "Hirshfeld_spin": 0.16}], "angles_degrees": {"C–Pt–C": [136], "C–Pt–P": [111, 113]}, "zero_point_energy_eV": 3.535, "atoms_Å": "Pt 0.000 0.000 0.000; C -0.766 0.285 -1.710; O -1.213 0.409 -2.787; C 0.039 0.929 1.652; O 0.107 1.451 2.699; C 2.220 -2.198 1.596; P 1.178 -1.914 0.112; C 0.255 -3.504 0.075; C 2.411 -2.255 -1.207; H 2.948 -1.377 1.673; H 1.576 -2.158 2.487; H 2.751 -3.165 1.565; H -0.333 -3.542 -0.854; H 0.921 -4.384 0.131; H -0.451 -3.517 0.918; H 2.927 -3.221 -1.068; H 1.893 -2.247 -2.177; H 3.148 -1.438 -1.216"}}], "notes_on_the_results": {"doubts": ["ωB97M-V lies 0.44 eV outside the other functionals' range for e⁻ + Pt(CO)2(PMe3) → Pt(CO)2⁺ + PMe3 + 2 e⁻ (and over 0.3 eV for 1 more threshold), so the main value is unsure. In smaller compounds of transition metals where it did so, CCSD(T) usually lay towards the others."]}, "run_times": ["ωB97X-D3(BJ) relaxations of a neutral species, with its vibrations, and its single points in four functionals and with spin–orbit coupling, and its ions at that structure, its Hartree–Fock orbitals and its dipole in small fields, in PySCF (18 atoms): 1,104 s on 16 vCPUs (AMD EPYC).", "search over the ions' shapes, conformers and spins, with the learned potential OrbMol-v2, 4 runs (5 to 18 atoms): 21 to 71 s each on 4 vCPUs (AMD EPYC).", "ωB97X-D3(BJ) relaxations of a cation, with its vibrations, and its single points in four functionals and with spin–orbit coupling, in PySCF (18 atoms): 927 s on 16 vCPUs (AMD EPYC).", "ωB97X-D3(BJ) relaxations of an anion, with its vibrations, and its single points in four functionals and with spin–orbit coupling, in PySCF (18 atoms): 1,412 s on 16 vCPUs (AMD EPYC).", "search over shapes, conformers and spins, with the learned potential OrbMol-v2 (16 atoms): 30 s on 4 vCPUs (AMD EPYC).", "ωB97X-D3(BJ) relaxations of a neutral species, with its vibrations, and its single points in four functionals and with spin–orbit coupling, and its ions at that structure, its Hartree–Fock orbitals and its dipole in small fields, in PySCF (16 atoms): 901 s on 8 vCPUs (AMD EPYC).", "ωB97X-D3(BJ) relaxations of a cation, with its vibrations, and its single points in four functionals and with spin–orbit coupling, in PySCF (16 atoms): 997 s on 8 vCPUs (AMD EPYC).", "ωB97X-D3(BJ) relaxations of an anion, in PySCF (16 atoms): 1,159 s on 8 vCPUs (AMD EPYC).", "ωB97X-D3(BJ) relaxations of a neutral species, with its vibrations, and its single points in four functionals and with spin–orbit coupling, and its ions at that structure, its Hartree–Fock orbitals and its dipole in small fields, in PySCF, 3 runs (2 to 13 atoms): 21 to 701 s each on 4 vCPUs (AMD EPYC).", "ωB97X-D3(BJ) relaxations of a cation, with its vibrations, and its single points in four functionals and with spin–orbit coupling, in PySCF, 3 runs (2 to 13 atoms): 26 to 371 s each on 4 vCPUs (AMD EPYC, Intel Xeon).", "ωB97X-D3(BJ) relaxations of an anion, in PySCF, 2 runs (2 to 13 atoms): 14 to 48 s each on 4 vCPUs (AMD EPYC).", "ωB97X-D3(BJ) relaxations of an anion, with its vibrations, and its single points in four functionals and with spin–orbit coupling, in PySCF (5 atoms): 632 s on 4 vCPUs (Intel Xeon)."]}